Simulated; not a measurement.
{"material": "Pbcn FeAl₃Si₂(001) on Fd-3m YRh₂(100)", "family": "joints between two conductors", "design": {"substrate": "YRh2", "film": "FeAl3Si2", "fit": 1}, "method": "One abrupt interface between two stoichiometric slabs in vacuum, at 0 K, with the film strained to the substrate. Indices are on the axes of each space group's standard setting. Each crystal was relaxed beforehand in r²SCAN+rVV10 in VASP. The learned potential PET-MAD ranked its faces and endings, and with D3 chose the arrangement, and but for magnetic metals and some other magnets set the film's thinning and inner displacements and each slab's far face, which DFT holds as they are. r²SCAN+rVV10 in our DFT code (PAW, 480 eV, dipole correction) relaxed up to 6 Å on each side of the interface, and the same atoms of each slab alone, for up to three pairs of endings. The values are those of the pair with the highest work of separation less the cost of its two cuts, which is the potential's less what the bare slabs gain in DFT.", "check_against_measurements": {"summary": "The works were compared with published values for 30 pairs. The 6 pairs of solid elements, whose values rest on estimated surface energies, were 0.27 J/m² off (root mean square), but the 24 of a metal on a carbide, nitride or boride, mostly measured as liquid drops and then raised by 28% (the median by which the solid metals' calculated surface energies exceed their liquids' measured surface tensions), were 1.3 J/m² too high on average, and their differences hardly beat predicting none (1.15 against 1.26 J/m²). The work functions of 41 faces, nearly all of elements, were 0.31 eV off, and 0.11 eV too low on average. Works between other compounds, and the distance, are unchecked. About a fifth of the library was added after this comparison: most of its magnets, ordered alloys and semimetals, every crystal of over 24 atoms, and those with Pr, Nd or a noble gas.", "properties": {"work of separation": {"bar": "missed, with an error in a change of 1.18 J/m², against a bar of 0.45 and 1.44 for predicting no change", "least_change_taken_as_resolved": "1.45 J/m²"}, "contact potential": {"bar": "missed, with an error in a change of 0.41 eV, against a bar of 0.30 and 0.82 for predicting no change", "least_change_taken_as_resolved": "0.45 eV"}}}, "warnings": ["Nothing tests how far the two crystals would react in time, or whether this interface could be grown. Other faces, endings or oxygen contents can give very different values."], "caution": "Some of these results are doubtful; see the notes after them.", "substrate": {"formula": "YRh2", "space_group": "Fd-3m", "lattice_lengths_A": [7.482, 7.482, 7.482], "face": "(100)", "cells_in_the_ending": 1, "outer_planes_before_relaxing": "Rh, Y at 0.9 Å, Rh₂ at 1.9 Å, Y at 2.8 Å (the cut goes through a plane of Rh₂, and leaves it partly filled, with Rh)", "on_the_relaxed_bare_face": "each element's outermost atom lies at a depth of 0.0 Å for Rh and 0.5 Å for Y", "bare_work_function_eV": 3.73}, "film": {"formula": "FeAl3Si2", "space_group": "Pbcn", "lattice_lengths_A": [6.012, 6.014, 9.382], "face": "(001)", "cells_in_the_ending": 1, "outer_planes_before_relaxing": "Al₂, Al₂Si₂ at 1.4 Å, Fe₂ at 2.3 Å", "on_the_relaxed_bare_face": "each element's outermost atom lies at a depth of 0.0 Å for Al, 0.9 Å for Si and 3.2 Å for Fe", "note": "The lattice lengths are the unstrained crystal's, and the bare levels the strained film's.", "bare_work_function_eV": 4.59}, "fit": "4 cells of FeAl₃Si₂(001) on 5 of YRh₂(100), with [010] along [01-3], in 139.9 Å² and 249 atoms; the film is strained by −1.6% and −1.6% in the plane and +0.9% along its normal", "values": {"work_of_separation_J_per_m2": 4.46, "shortest_distance_across_A": 2.32, "contact_potential_eV": 0.86}, "standard_errors": {"work_of_separation_J_per_m2": 0.09, "contact_potential_eV": 0.3, "shortest_distance_across_A": 0.03}, "definitions": {"work_of_separation_J_per_m2": "The energy to part the interface into two relaxed slabs, with the film still strained.", "shortest_distance_across_A": "The shortest distance between an atom of the substrate and one of the film.", "contact_potential_eV": "The film's work function less the substrate's, on the bare faces that join.", "standard_errors": "Rough allowances for tied endings, a field in a slab, charge in r²SCAN's bands or a semimetal's gap on the k-mesh. They aren't statistical, and leave out the method's own error."}, "search": ["the learned potential PET-MAD, with D3's dispersion, relaxed 128 placings of 9 pairs of endings, and has a work of separation of 4.82 J/m² for this one", "YRh₂ ends, before relaxing and in one cell of its face, in Rh, Y at 0.9 Å, Rh₂ at 1.9 Å, Y at 2.8 Å (the cut goes through a plane of Rh₂, and leaves it partly filled, with Rh)", "FeAl₃Si₂ ends, before relaxing and in one cell of its face, in Al₂, Al₂Si₂ at 1.4 Å, Fe₂ at 2.3 Å"], "other_endings": ["in the same DFT with YRh₂ ending in Rh₂, Y at 0.9 Å, Rh₂ at 1.9 Å, Y at 2.8 Å, which ranks 0.02 J/m² behind: contact potential +0.25 eV and work of separation 4.29 J/m², with a bare work function of 4.34 eV for YRh₂ and Si–Rh nearest across (its joined cell's furthest atom, of Al, moved 2.73 Å; less sure, for a rearranged joined cell and a rearranged bare slab)", "in the same DFT with YRh₂ ending in Rh₂, Y at 0.9 Å, Rh₂ at 1.9 Å, Y at 2.8 Å and FeAl₃Si₂ ending in Al, Al₂Si₂ at 1.4 Å, Fe₂ at 2.3 Å (the cut goes through a plane of Al₂, and leaves it partly filled, with Al), which ranks 0.17 J/m² behind: contact potential +0.41 eV and work of separation 4.17 J/m², with a bare work function of 4.34 eV for YRh₂, a bare work function of 4.74 eV for FeAl₃Si₂ and Si–Rh nearest across (its joined cell's furthest atom, of Al, moved 2.61 Å; less sure, for a rearranged joined cell)", "another pair of endings ties with the first, in this ranking or in the potential's alone, so its values could have come first"], "bonding": "shortest distance across 2.32 Å (Si–Rh, the film's atom first); contacts within 1.17 times their covalent radii and 0.7 Å of both atoms' shortest: Si–Rh 5.7 per nm² at 2.32–2.73 Å, Al–Rh 25.7 per nm² at 2.34–2.79 Å, Fe–Rh 0.7 per nm² at 2.68 Å, Si–Y 3.6 per nm² at 2.95–3.19 Å, Al–Y 9.3 per nm² at 2.97–3.20 Å", "structure": {"cell_A": [[5.29, 10.581, 0.0], [-10.581, 5.29, 0.0], [0.0, 0.0, 40.32]], "symbols": "Rh Y Rh Rh Y Rh Rh Y Rh Rh Y Rh Rh Y Rh Rh Y Rh Rh Y Rh Rh Y Rh Rh Y Rh Rh Y Rh Rh Y Rh Rh Y Rh Rh Y Rh Rh Y Rh Rh Y Rh Rh Y Rh Rh Y Rh Rh Y Rh Rh Y Rh Rh Y Rh Rh Y Rh Rh Y Rh Rh Y Rh Rh Y Rh Rh Y Rh Rh Y Rh Rh Y Rh Rh Y Rh Rh Y Rh Rh Y Rh Rh Y Rh Rh Y Rh Rh Y Rh Rh Y Rh Rh Y Rh Al Al Si Si Fe Fe Si Si Al Al Al Al Al Al Si Si Fe Fe Si Si Al Al Al Al Al Al Si Si Fe Fe Si Si Al Al Al Al Al Al Si Si Fe Fe Si Si Al Al Al Al Al Al Si Si Fe Fe Si Si Al Al Al Al Al Al Si Si Fe Fe Si Si Al Al Al Al Al Al Si Si Fe Fe Si Si Al Al Al Al Al Al Si Si Fe Fe Si Si Al Al Al Al Al Al Si Si Fe Fe Si Si Al Al Al Al Al Al Si Si Fe Fe Si Si Al Al Al Al Al Al Si Si Fe Fe Si Si Al Al Al Al Al Al Si Si Fe Fe Si Si Al Al Al Al", "substrate_atoms": 105, "positions_from_the_learned_potential_A": [[-2.64, 6.2, 7.14], [-5.29, 5.23, 7.68], [-3.94, 7.9, 8.65], [-1.35, 7.9, 8.65], [-2.64, 5.19, 9.61], [-5.29, 9.26, 10.46], [-5.29, 6.6, 10.44], [-2.65, 7.88, 11.41], [-1.32, 5.29, 12.36], [-3.97, 5.29, 12.36], [-5.29, 7.94, 13.3], [-2.66, 6.61, 14.23], [-2.64, 9.23, 14.23], [-5.33, 5.27, 15.17], [-3.99, 7.92, 16.16], [-1.32, 7.89, 16.17], [-2.68, 5.37, 16.93], [-5.29, 9.29, 18.02], [-5.34, 6.52, 17.98], [-3.09, 7.87, 19.14], [-3.74, 5.18, 20.04], [-2.64, 11.49, 7.14], [-5.29, 10.52, 7.68], [-3.94, 13.19, 8.65], [-1.35, 13.19, 8.65], [-2.64, 10.48, 9.61], [-5.29, 14.55, 10.46], [-5.29, 11.89, 10.44], [-2.65, 13.17, 11.41], [-1.32, 10.58, 12.36], [-3.97, 10.58, 12.36], [-5.29, 13.23, 13.3], [-2.63, 11.9, 14.24], [-2.64, 14.53, 14.24], [-5.32, 10.58, 15.16], [-3.99, 13.18, 16.11], [-1.35, 13.23, 16.2], [-2.7, 10.5, 16.93], [-5.23, 14.62, 17.94], [-5.27, 11.92, 18.11], [-2.79, 13.22, 18.92], [-3.77, 10.6, 20.12], [-7.93, 6.2, 7.14], [-5.29, 15.81, 7.68], [-9.23, 7.9, 8.65], [-6.64, 7.9, 8.65], [-7.93, 5.19, 9.61], [0.0, 3.97, 10.46], [0.0, 1.31, 10.44], [-7.94, 7.88, 11.41], [-6.61, 5.29, 12.36], [-9.26, 5.29, 12.36], [-0.0, 2.65, 13.3], [-7.93, 6.6, 14.25], [-7.93, 9.24, 14.22], [-10.56, 5.29, 15.14], [1.3, 2.66, 16.1], [-6.6, 7.95, 16.14], [-7.92, 5.28, 17.02], [-0.02, 4.01, 17.97], [-0.03, 1.37, 17.98], [-7.84, 8.0, 18.78], [-9.06, 5.64, 20.08], [2.65, 6.2, 7.14], [0.0, 5.23, 7.68], [1.35, 7.9, 8.65], [3.94, 7.9, 8.65], [-7.93, 10.48, 9.61], [0.0, 9.26, 10.46], [0.0, 6.6, 10.44], [2.64, 7.88, 11.41], [-6.61, 10.58, 12.36], [1.32, 5.29, 12.36], [0.0, 7.94, 13.3], [2.67, 6.61, 14.22], [2.68, 9.24, 14.21], [-0.02, 5.3, 15.12], [1.32, 7.92, 16.06], [-6.61, 13.21, 16.19], [2.62, 5.34, 16.95], [0.05, 9.29, 17.87], [0.13, 6.65, 18.02], [2.86, 7.91, 19.0], [1.47, 5.09, 20.15], [2.65, 11.49, 7.14], [0.0, 10.52, 7.68], [-3.94, 2.61, 8.65], [-1.35, 2.61, 8.65], [2.65, 10.48, 9.61], [-5.29, 3.97, 10.46], [0.0, 11.89, 10.44], [-2.65, 2.59, 11.41], [3.97, 10.58, 12.36], [1.32, 10.58, 12.36], [-5.29, 2.65, 13.3], [2.62, 11.9, 14.26], [-2.67, 3.96, 14.22], [-0.01, 10.58, 15.1], [-4.02, 2.68, 16.12], [-1.32, 2.68, 16.09], [2.66, 10.52, 16.94], [-5.36, 3.88, 18.24], [-0.01, 11.84, 17.96], [-2.68, 2.67, 18.69], [1.78, 10.52, 19.94], [4.11, 11.11, 33.17], [1.2, 2.65, 33.18], [-0.97, 5.02, 32.91], [-3.28, 2.87, 32.9], [-2.34, 6.75, 32.1], [-1.07, 2.81, 32.11], [0.3, 1.09, 31.22], [0.75, 4.16, 31.21], [-2.6, 4.55, 31.02], [2.62, 11.86, 31.02], [-2.31, 6.88, 29.76], [-0.99, 2.9, 29.77], [0.56, 1.24, 28.48], [0.72, 4.46, 28.48], [-2.31, 4.7, 28.32], [-2.73, 1.59, 28.32], [0.36, 12.22, 27.41], [-0.96, 2.96, 27.41], [-0.99, 0.73, 26.5], [1.24, 2.92, 26.5], [-0.76, 5.21, 26.34], [-3.25, 3.14, 26.34], [-0.97, 2.87, 25.07], [-2.3, 6.91, 25.04], [3.99, 11.11, 23.82], [-9.21, 7.81, 23.89], [-0.98, 5.05, 23.68], [-3.24, 2.87, 23.67], [-2.34, 6.78, 22.64], [-0.96, 2.74, 22.73], [0.36, 1.0, 22.03], [0.75, 4.09, 22.1], [-2.34, 4.36, 21.75], [-2.72, 1.45, 21.68], [-1.19, 5.42, 19.62], [0.0, 2.72, 20.11], [1.46, 5.82, 33.17], [3.85, 7.94, 33.18], [1.67, 10.31, 32.91], [-0.63, 8.16, 32.9], [0.31, 12.04, 32.1], [1.58, 8.1, 32.11], [2.94, 6.38, 31.22], [3.39, 9.45, 31.21], [0.05, 9.84, 31.02], [-0.03, 6.57, 31.02], [0.34, 12.17, 29.76], [1.65, 8.2, 29.77], [3.21, 6.53, 28.48], [3.36, 9.75, 28.48], [0.34, 9.99, 28.32], [-0.08, 6.88, 28.32], [-2.28, 6.93, 27.41], [1.68, 8.25, 27.41], [1.66, 6.02, 26.5], [3.89, 8.21, 26.5], [1.88, 10.5, 26.34], [-0.6, 8.43, 26.34], [1.67, 8.22, 25.05], [0.27, 12.17, 25.06], [1.48, 5.9, 23.86], [3.92, 7.85, 23.7], [1.63, 10.4, 23.68], [-0.63, 8.21, 23.6], [0.26, 12.16, 22.7], [1.58, 8.1, 22.7], [2.84, 6.37, 21.74], [3.21, 9.43, 21.84], [0.18, 9.94, 21.78], [-0.04, 6.5, 21.82], [0.06, 12.66, 20.22], [0.01, 8.15, 19.94], [-1.18, 13.76, 33.17], [-4.09, 5.3, 33.18], [-6.27, 7.67, 32.91], [-8.57, 5.51, 32.9], [-7.63, 9.4, 32.1], [-6.36, 5.45, 32.11], [-4.99, 3.73, 31.22], [-4.54, 6.8, 31.21], [-7.89, 7.2, 31.02], [-2.67, 14.51, 31.02], [-7.6, 9.52, 29.76], [-6.28, 5.55, 29.77], [-4.73, 3.89, 28.48], [-4.57, 7.11, 28.48], [-7.6, 7.34, 28.32], [-8.02, 4.24, 28.32], [-4.93, 14.86, 27.41], [-6.25, 5.6, 27.41], [-6.28, 3.37, 26.5], [-4.05, 5.56, 26.5], [-6.05, 7.86, 26.34], [-8.54, 5.79, 26.34], [-6.25, 5.51, 25.08], [-7.53, 9.51, 25.02], [-1.33, 13.77, 23.77], [-3.98, 5.33, 23.82], [-6.25, 7.68, 23.61], [-8.49, 5.43, 23.68], [-7.63, 9.39, 22.62], [-6.29, 5.42, 22.79], [-4.93, 3.86, 21.95], [-4.59, 6.7, 21.75], [-7.72, 7.06, 21.71], [-2.78, 14.58, 21.66], [-6.52, 10.58, 19.78], [-6.39, 5.34, 20.01], [-3.83, 8.47, 33.17], [-1.44, 10.59, 33.18], [-3.62, 12.96, 32.91], [-5.92, 10.8, 32.9], [-4.98, 14.69, 32.1], [-3.71, 10.74, 32.11], [-2.35, 9.02, 31.22], [-1.9, 12.09, 31.21], [-5.24, 12.49, 31.02], [-5.32, 9.22, 31.02], [-4.95, 14.81, 29.76], [-3.64, 10.84, 29.77], [-2.08, 9.18, 28.48], [-1.93, 12.4, 28.48], [-4.96, 12.63, 28.32], [-5.37, 9.53, 28.32], [-7.58, 9.57, 27.41], [-3.61, 10.89, 27.41], [-3.64, 8.66, 26.5], [-1.4, 10.85, 26.5], [-3.41, 13.15, 26.34], [-5.89, 11.08, 26.34], [-3.66, 10.82, 25.05], [-4.99, 14.75, 25.03], [-3.89, 8.5, 23.75], [-1.44, 10.63, 23.74], [-3.75, 12.96, 23.53], [-5.89, 10.79, 23.46], [-5.11, 14.7, 22.62], [-3.69, 10.73, 22.76], [-2.38, 9.09, 21.75], [-2.12, 12.05, 21.65], [-5.13, 12.48, 21.32], [-5.3, 9.11, 21.55], [4.32, 10.54, 19.78], [-1.33, 10.45, 19.59]], "relaxed_positions_A": [[-2.64, 6.2, 7.14], [-5.29, 5.23, 7.68], [-3.94, 7.9, 8.65], [-1.35, 7.9, 8.65], [-2.64, 5.19, 9.61], [-5.29, 9.26, 10.46], [-5.29, 6.6, 10.44], [-2.65, 7.88, 11.41], [-1.32, 5.29, 12.36], [-3.97, 5.29, 12.36], [-5.29, 7.94, 13.3], [-2.66, 6.6, 14.22], [-2.67, 9.23, 14.22], [-5.34, 5.27, 15.18], [-3.98, 7.91, 16.12], [-1.31, 7.9, 16.11], [-2.68, 5.39, 16.97], [-5.32, 9.27, 17.97], [-5.34, 6.53, 17.97], [-3.2, 7.87, 19.23], [-3.72, 5.14, 20.03], [-2.64, 11.49, 7.14], [-5.29, 10.52, 7.68], [-3.94, 13.19, 8.65], [-1.35, 13.19, 8.65], [-2.64, 10.48, 9.61], [-5.29, 14.55, 10.46], [-5.29, 11.89, 10.44], [-2.65, 13.17, 11.41], [-1.32, 10.58, 12.36], [-3.97, 10.58, 12.36], [-5.29, 13.23, 13.3], [-2.64, 11.89, 14.24], [-2.62, 14.52, 14.24], [-5.33, 10.57, 15.15], [-3.97, 13.19, 16.09], [-1.35, 13.2, 16.18], [-2.72, 10.49, 16.97], [-5.22, 14.58, 17.91], [-5.3, 11.93, 18.0], [-2.82, 13.2, 18.97], [-3.8, 10.64, 20.15], [-7.93, 6.2, 7.14], [-5.29, 15.81, 7.68], [-9.23, 7.9, 8.65], [-6.64, 7.9, 8.65], [-7.93, 5.19, 9.61], [0.0, 3.97, 10.46], [0.0, 1.31, 10.44], [-7.94, 7.88, 11.41], [-6.61, 5.29, 12.36], [-9.26, 5.29, 12.36], [0.0, 2.65, 13.3], [-7.95, 6.59, 14.25], [-7.94, 9.24, 14.21], [-10.56, 5.29, 15.16], [1.32, 2.66, 16.09], [-6.62, 7.92, 16.09], [-7.92, 5.26, 17.08], [-0.03, 3.97, 17.96], [-0.04, 1.37, 17.94], [-7.79, 8.0, 18.8], [-9.05, 5.68, 20.07], [2.65, 6.2, 7.14], [0.0, 5.23, 7.68], [1.35, 7.9, 8.65], [3.94, 7.9, 8.65], [-7.93, 10.48, 9.61], [0.0, 9.26, 10.46], [0.0, 6.6, 10.44], [2.64, 7.88, 11.41], [-6.61, 10.58, 12.36], [1.32, 5.29, 12.36], [0.0, 7.94, 13.3], [2.66, 6.61, 14.21], [2.67, 9.24, 14.2], [-0.02, 5.3, 15.13], [1.35, 7.94, 16.04], [-6.6, 13.22, 16.11], [2.61, 5.34, 16.99], [0.01, 9.28, 17.84], [0.14, 6.64, 17.95], [2.87, 7.9, 19.04], [1.53, 5.07, 20.14], [2.65, 11.49, 7.14], [0.0, 10.52, 7.68], [-3.94, 2.61, 8.65], [-1.35, 2.61, 8.65], [2.65, 10.48, 9.61], [-5.29, 3.97, 10.46], [0.0, 11.89, 10.44], [-2.65, 2.59, 11.41], [3.97, 10.58, 12.36], [1.32, 10.58, 12.36], [-5.29, 2.65, 13.3], [2.62, 11.89, 14.25], [-2.69, 3.96, 14.22], [-0.02, 10.59, 15.12], [-4.0, 2.68, 16.12], [-1.32, 2.67, 16.06], [2.65, 10.52, 16.98], [-5.36, 3.87, 18.19], [-0.02, 11.85, 17.98], [-2.66, 2.68, 18.72], [1.86, 10.51, 19.96], [4.13, 11.12, 33.24], [1.23, 2.66, 33.24], [-0.95, 5.03, 32.97], [-3.25, 2.87, 32.97], [-2.31, 6.76, 32.17], [-1.04, 2.82, 32.17], [0.33, 1.09, 31.28], [0.78, 4.17, 31.28], [-2.57, 4.56, 31.08], [2.64, 11.87, 31.09], [-2.28, 6.88, 29.83], [-0.96, 2.91, 29.83], [0.59, 1.25, 28.54], [0.75, 4.47, 28.55], [-2.28, 4.7, 28.39], [-2.7, 1.6, 28.38], [0.39, 12.22, 27.47], [-0.93, 2.96, 27.47], [-0.96, 0.74, 26.56], [1.27, 2.92, 26.56], [-0.74, 5.22, 26.4], [-3.22, 3.15, 26.4], [-0.94, 2.88, 25.12], [-2.27, 6.92, 25.09], [4.02, 11.11, 23.86], [-9.2, 7.83, 23.92], [-0.96, 5.05, 23.69], [-3.2, 2.86, 23.68], [-2.32, 6.78, 22.68], [-0.94, 2.74, 22.78], [0.37, 0.98, 22.05], [0.76, 4.1, 22.11], [-2.32, 4.38, 21.76], [-2.71, 1.44, 21.72], [-1.13, 5.43, 19.62], [0.06, 2.7, 20.11], [1.49, 5.83, 33.24], [3.87, 7.95, 33.24], [1.7, 10.32, 32.97], [-0.6, 8.16, 32.97], [0.33, 12.05, 32.17], [1.6, 8.11, 32.17], [2.97, 6.38, 31.28], [3.42, 9.46, 31.28], [0.08, 9.85, 31.08], [-0.0, 6.58, 31.09], [0.37, 12.17, 29.83], [1.68, 8.2, 29.83], [3.23, 6.54, 28.54], [3.39, 9.76, 28.55], [0.36, 9.99, 28.39], [-0.05, 6.89, 28.38], [-2.26, 6.93, 27.47], [1.71, 8.25, 27.47], [1.68, 6.03, 26.56], [3.92, 8.21, 26.56], [1.91, 10.51, 26.4], [-0.57, 8.44, 26.4], [1.69, 8.21, 25.11], [0.31, 12.17, 25.11], [1.52, 5.89, 23.9], [3.93, 7.87, 23.78], [1.66, 10.38, 23.68], [-0.59, 8.21, 23.6], [0.28, 12.15, 22.74], [1.61, 8.1, 22.76], [2.85, 6.34, 21.78], [3.27, 9.37, 21.85], [0.2, 9.92, 21.77], [0.01, 6.53, 21.83], [0.08, 12.62, 20.25], [-0.08, 8.12, 19.87], [-1.16, 13.77, 33.24], [-4.06, 5.31, 33.24], [-6.24, 7.67, 32.97], [-8.54, 5.52, 32.97], [-7.6, 9.4, 32.17], [-6.33, 5.46, 32.17], [-4.96, 3.74, 31.28], [-4.51, 6.81, 31.28], [-7.86, 7.2, 31.08], [-2.65, 14.51, 31.09], [-7.57, 9.53, 29.83], [-6.25, 5.56, 29.83], [-4.7, 3.89, 28.54], [-4.54, 7.11, 28.55], [-7.57, 7.35, 28.39], [-7.99, 4.24, 28.38], [-4.9, 14.87, 27.47], [-6.22, 5.61, 27.47], [-6.25, 3.38, 26.56], [-4.02, 5.57, 26.56], [-6.03, 7.86, 26.4], [-8.51, 5.79, 26.4], [-6.22, 5.52, 25.14], [-7.5, 9.51, 25.08], [-1.29, 13.78, 23.81], [-3.97, 5.35, 23.84], [-6.22, 7.67, 23.63], [-8.46, 5.42, 23.71], [-7.63, 9.38, 22.67], [-6.26, 5.42, 22.83], [-4.88, 3.84, 21.97], [-4.56, 6.7, 21.78], [-7.7, 7.05, 21.74], [-2.77, 14.6, 21.69], [-6.43, 10.59, 19.76], [-6.35, 5.32, 20.02], [-3.8, 8.48, 33.24], [-1.42, 10.6, 33.24], [-3.59, 12.96, 32.97], [-5.89, 10.81, 32.97], [-4.96, 14.69, 32.17], [-3.69, 10.75, 32.17], [-2.32, 9.03, 31.28], [-1.87, 12.1, 31.28], [-5.22, 12.49, 31.08], [-5.29, 9.22, 31.09], [-4.92, 14.82, 29.83], [-3.61, 10.85, 29.83], [-2.06, 9.18, 28.54], [-1.9, 12.4, 28.55], [-4.93, 12.64, 28.39], [-5.34, 9.53, 28.38], [-7.55, 9.58, 27.47], [-3.58, 10.9, 27.47], [-3.61, 8.67, 26.56], [-1.37, 10.86, 26.56], [-3.38, 13.15, 26.4], [-5.86, 11.08, 26.4], [-3.64, 10.82, 25.12], [-4.95, 14.75, 25.09], [-3.85, 8.51, 23.8], [-1.41, 10.63, 23.78], [-3.7, 12.97, 23.59], [-5.88, 10.8, 23.51], [-5.07, 14.7, 22.69], [-3.66, 10.74, 22.83], [-2.38, 9.11, 21.78], [-2.09, 12.06, 21.73], [-5.1, 12.43, 21.48], [-5.27, 9.15, 21.62], [4.36, 10.53, 19.75], [-1.34, 10.43, 19.6]], "largest_force_eV_per_A": 0.022}, "notes_on_the_results": {"warnings": ["The joined cell has rearranged, moving an atom of Al in FeAl₃Si₂ by 2.4 Å, and another search could end elsewhere.", "Alone, the slab of FeAl₃Si₂ has rearranged, moving an atom of Si by 2.7 Å. Its bare levels are that slab's, and the work is measured against it."]}, "run_times": ["structure search with the learned potential PET-MAD and D3 (249 atoms): 1,166 s on 16 vCPUs (AMD EPYC).", "r²SCAN+rVV10 relaxation of a slab in our DFT code, 7 runs (105 to 249 atoms): 82 to 2,444 s each on 16 vCPUs (AMD EPYC).", "r²SCAN+rVV10 single point of a slab in our DFT code, 3 runs (249 atoms): 429 to 649 s each on 60 vCPUs (Intel Xeon).", "r²SCAN+rVV10 single point of a slab in our DFT code, 4 runs (105 to 144 atoms): 209 to 509 s each on 16 vCPUs (AMD EPYC, Intel Xeon)."]}